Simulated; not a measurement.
{"formula": "Zn3WN4", "space_group": "I-42m", "property": "large polarons", "method": {"name": "r²SCAN, by Fröhlich's model and Feynman's solution of it, from the band masses, the Born charges and the vibrations at Γ", "program": "dft", "known_error": "In our tests on six simple semiconductors and halides, the electrons' coupling lay within 20% of the value that follows from measurements in five (listed by Devreese, arXiv:cond-mat/0004497) and was half of it in CuCl (whose measured phonon we took from memory), and holes, edges of d or f bands and compounds of Pb, Bi or Po weren't tested."}, "notes": ["Spin–orbit coupling is left out. Where an edge is made of the levels of W, other than s levels, it can change that carrier's mass severalfold, and the other values change with the mass.", "Masses are in electron masses, at the polar phonons' energy from each band edge, and α is the Fröhlich coupling. The model leaves out short-range forces, which can trap a carrier whatever its α.", "Here k is in the reciprocal vectors of the cell that is given.", "The remaining notes are on the crystal's structure and ground state.", "The gap in r²SCAN is typically 20 to 30% too narrow, by our tests."], "caution": "The crystal's structure or ground state is in some doubt; see the notes after the results.", "values": {"electron_frohlich_coupling": 1.01, "electron_polaron_binding_meV": 70, "electron_polaron_mass_m_e": 0.89, "hole_frohlich_coupling": null, "hole_polaron_binding_meV": null, "hole_polaron_mass_m_e": null, "mean_longitudinal_polar_phonon_meV": 69}, "structure": {"cell": {"a": 4.615, "c": 9.114}, "sites": [["Zn", "2a", 0, 0, 0], ["Zn", "4d", 0, 0.5, 0.25], ["W", "2b", 0, 0, 0.5], ["N", "8i", 0.2341, 0.2341, 0.3813]], "relaxed_in": "r²SCAN", "starting_structure": "a calculated one from the Alexandria database"}, "ground_state": {"method": "r²SCAN", "program": "dft", "energy_above_hull_meV_per_atom": 11, "magnetic_order": "none"}, "notes_on_the_results": {"notes": ["ε∞ is 6.46 and ε₀ is 12.6, and 1/ε∞ − 1/ε₀, as a mean over directions, is 0.0755. The longitudinal polar modes that screen most lie between 29 and 102 meV. One mean stands for them only roughly.", "Electrons, at the zone-boundary point k = (0, 0, 1): the conductivity mass is 0.69, and α uses ⟨√m⟩² = 0.85. Summed over the polar modes, α is 1.01, and with a mean phonon of 69 meV the length √(ħ/2mω) is 8.1 Å. The polaron is bound by 70.2 meV, and its mass is 0.89. With the band's anisotropy, the coupling is taken to add to the polaron's mass as α = 1.35 would in a round band. By direction and band, the masses run from about 0.43 to 5.6 or more, so one mass stands for them only roughly. Another valley at Γ, 0.08 eV further from the gap, is left out.", "Holes, at a point near k = (0.42, 0, 0): the conductivity mass is 0.89, and α uses ⟨√m⟩² = 0.90. Summed over the polar modes, α is 1.04, and with a mean phonon of 69 meV the length √(ħ/2mω) is 7.8 Å. The polaron is bound by 72.8 meV, and its mass is 1.1. None of these numbers for the holes counts as a value, since in r²SCAN another valley at the zone-boundary point k = (0.5, 0.5, 0), or a flat stretch of the band, lies within 0.05 eV of their edge, and the model leaves that out.", "The remaining notes are on the crystal's structure and ground state.", "The crystal lies 11 meV per atom above another structure of this formula, one from the Materials Project in space group Pmn2_1."]}, "run_times": {"this_property": ["r²SCAN DFPT Γ-point phonons, permittivity and Born charges with their ground state (8 atoms, 147 k-points, further k-points of its own for the field's response): 14 s on 16 vCPUs (AMD EPYC).", "r²SCAN single point with band energies, 7 runs (8 atoms, 5×5×5 k-mesh): from 5 s (bands at 3 k-points) to 12 s (bands at 98 k-points) on 4 vCPUs (AMD EPYC), summing to 48 s.", "Together these used 6.9 vCPU-minutes."]}}